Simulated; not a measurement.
{"material": "amorphous SiO₂/largely crystalline HfO₂ with an oxide layer of 75% Ca and 25% La", "family": "dipole layers between amorphous silica and largely crystalline hafnia", "design": {"dopant": "La", "codopant": "Ca", "share": 75}, "added_cations_1e14_per_cm2": {"Ca": 5.44, "La": 1.81}, "method": "Learned potentials made this structure. NEP89 quenched the two films, and PET-MAD relaxed them, and then, with every mass set to 25 u, melted the middle of the stack at 5000 K, held it at 3200 K for 4.5 ps, cooled it to 1400 K in 9 ps and then to 100 K, and relaxed it. r²SCAN at 500 eV (PAW, Γ point, dipole correction) then relaxed it for up to 12 steps, towards 0.12 eV/Å. Atoms tagged 0 stayed where the potentials put them, and those tagged 2 moved as one body. The undoped stacks' and crystalline oxides' values were calculated beforehand in the DFT code, with the same PAW files. A threshold shift is the vacuum step of a blank, which is the same stack with a layer of HfO₂, less this stack's.", "check_against_measurements": "This method missed its check: for six elements, differences between mean shifts were 0.32 V off, where 0.25 was allowed and predicting no change gives 0.44. That supports a large change's direction, and not its size. The other quantities are unchecked. No measured shift was compared for Ca.", "limits": "There is no silicon channel, gate metal or fixed charge, and the layer was put at the interface by hand. The potentials have no explicit long-range electrostatics. PET-MAD's energies favour large dipoles more than r²SCAN's do, so it probably exaggerates differences between layers. The slab's free faces can set its gap. The melt's height is fixed by an assumed volume for each oxide, which the added thickness mostly repeats.", "note": "This is one small glass. Its step scatters from glass to glass by 0.6 to 1.2 V, depending on the layer, so only the mean of many is a prediction. A state's shares are as the DFT code divides it among the atoms, and another division would give other shares.", "zero_of_the_shifts": "The blank only adds HfO₂ to HfO₂, which should shift nothing, yet its vacuum step lies 0.26 ± 0.05 V from that of the stack with no layer, for an unknown cause. So the zero of these shifts is unsure by about that much, and those from the blank were mostly more negative than the measured ones.", "threshold_shift_of_all_cells_V": {"mean": -0.811, "standard_error": 0.077, "cells": 128, "mean_from_the_stack_with_no_layer": -0.547}, "r2SCAN": {"vacuum_step_hafnia_less_silica_eV": -1.842, "slab_gap_eV": 3.328, "highest_filled_state_shares": {"O": 0.94, "Si": 0.04, "Hf": 0.0, "La": 0.0, "Ca": 0.02}, "lowest_empty_state_shares": {"O": 0.41, "Si": 0.0, "Hf": 0.58, "La": 0.01, "Ca": 0.0}, "threshold_shift_V": 0.322, "largest_force_left_eV_per_angstrom": 0.103, "dopants": {"Ca": {"effective_coordination_number": 4.76, "oxygen_bond_angstrom": 2.343, "share_of_its_oxygens_on_Si": 0.58, "share_of_its_oxygens_on_Hf": 0.46}, "La": {"effective_coordination_number": 6.61, "oxygen_bond_angstrom": 2.465, "share_of_its_oxygens_on_Si": 0.5, "share_of_its_oxygens_on_Hf": 0.64}}, "Si_O_Si_bridges": 42, "oxygens_on_one_Si": 13, "O_O_bonds": 0}, "structure_from_the_learned_potentials": {"cell_angstrom": [10.5, 10.5, 29.0], "elements": "O Si O Si O O O Si O O Si Si O O Si Si O Si O Si O O O O O O Si O O Si Si O Si O O O O O O O O O Si O Si Si Si Si O O O O O O O O Si Si O O O O Si Si O O Si O O O O Si O O Hf O Hf O O O O O O O Hf Hf O Hf O O O O O O O O O O O Hf O Hf O O O Hf Hf O Hf O Hf O O O O Hf O O O O O Hf Hf Hf O Hf O Hf O O O O O Hf Hf O Hf Hf Hf O Hf O Hf O O O La Ca O La Ca O Ca O O Ca Ca Ca O O O", "tags": "10011010111001110001011000111001110010000001100101111000100010110011111012112111111111122212211122222221211122212221212122211111222121122221112211111111111111111", "positions_angstrom": [[7.197, 10.443, 15.416], [8.084, 5.656, 6.663], [2.458, 1.23, 7.86], [2.118, 7.37, 12.322], [2.266, 2.897, 10.018], [4.621, 7.228, 5.568], [1.199, 0.723, 10.477], [8.967, 0.831, 7.248], [1.57, 7.109, 10.837], [4.195, 6.093, 9.996], [1.568, 2.148, 11.375], [7.81, 8.662, 6.865], [7.625, 8.585, 8.498], [5.544, 8.174, 10.392], [1.212, 4.651, 13.364], [6.534, 9.146, 9.6], [8.011, 5.58, 8.292], [2.859, 3.557, 5.83], [8.404, 7.239, 6.336], [4.934, 6.944, 11.203], [5.014, 1.647, 7.306], [6.774, 1.667, 13.433], [9.922, 9.517, 10.934], [6.356, 9.006, 6.233], [0.539, 3.223, 8.028], [4.599, 8.04, 8.032], [6.249, 0.282, 14.117], [10.398, 2.485, 11.573], [10.193, 4.818, 12.828], [5.016, 5.669, 5.982], [3.93, 6.607, 8.458], [7.48, 9.615, 10.828], [1.218, 7.393, 9.277], [2.207, 1.153, 12.628], [9.648, 1.973, 6.299], [4.716, 5.544, 7.56], [1.946, 6.076, 13.265], [10.43, 6.488, 9.016], [6.643, 5.344, 5.898], [5.637, 10.237, 8.822], [2.336, 6.854, 8.216], [2.965, 3.714, 7.442], [6.07, 1.26, 8.453], [5.956, 9.442, 13.313], [5.285, 4.502, 14.671], [10.417, 3.417, 6.509], [4.815, 8.59, 6.502], [7.671, 2.966, 13.875], [9.85, 0.458, 8.542], [8.505, 7.149, 10.595], [4.918, 6.057, 15.072], [1.574, 8.642, 13.124], [9.177, 4.606, 10.362], [3.967, 4.629, 5.235], [7.546, 1.38, 7.806], [0.984, 8.976, 9.107], [8.635, 8.595, 11.375], [3.644, 0.997, 6.717], [3.87, 9.921, 6.287], [9.304, 4.615, 6.278], [4.758, 0.74, 14.717], [1.226, 3.705, 5.527], [8.989, 5.998, 9.546], [9.508, 3.833, 11.724], [8.76, 9.914, 6.46], [3.258, 1.998, 5.471], [0.22, 10.254, 9.693], [8.782, 8.388, 12.95], [5.948, 2.238, 9.715], [8.06, 3.451, 12.354], [8.844, 2.461, 14.85], [2.073, 2.758, 8.394], [2.377, 2.906, 17.169], [3.195, 9.096, 21.943], [8.862, 0.941, 16.155], [10.1, 0.692, 17.865], [1.442, 7.982, 22.228], [3.284, 5.48, 17.588], [1.2, 10.443, 19.755], [1.741, 8.017, 20.112], [8.675, 5.613, 19.3], [6.528, 5.52, 18.02], [8.399, 8.1, 20.125], [4.769, 3.498, 15.825], [3.044, 9.557, 19.616], [3.037, 6.453, 19.481], [7.29, 1.633, 17.436], [10.193, 0.069, 23.331], [8.442, 4.166, 23.757], [4.94, 4.166, 23.765], [3.86, 8.815, 15.508], [8.444, 1.36, 23.706], [1.445, 9.42, 23.755], [4.703, 5.464, 19.926], [5.717, 3.097, 19.748], [10.103, 10.32, 15.132], [10.192, 9.096, 21.942], [8.441, 9.418, 23.757], [4.942, 6.609, 23.708], [3.194, 5.316, 23.333], [10.19, 1.319, 21.746], [3.195, 0.065, 23.334], [1.44, 6.61, 23.7], [4.795, 8.302, 20.198], [1.438, 1.362, 23.704], [9.914, 9.489, 19.351], [10.166, 4.344, 19.686], [3.056, 0.482, 18.158], [6.693, 0.067, 23.333], [3.195, 3.846, 21.942], [8.441, 2.731, 22.231], [8.424, 3.091, 20.111], [6.689, 3.847, 21.944], [3.194, 1.319, 21.751], [4.943, 9.417, 23.76], [3.449, 7.056, 16.218], [6.687, 6.57, 21.751], [1.524, 6.62, 16.074], [6.69, 9.098, 21.941], [9.702, 8.304, 17.807], [10.192, 6.568, 21.747], [8.441, 7.982, 22.231], [6.691, 5.315, 23.335], [1.413, 4.694, 16.994], [1.206, 2.813, 20.066], [8.032, 6.947, 17.705], [8.216, 0.019, 19.726], [6.637, 9.096, 19.736], [1.445, 4.168, 23.757], [3.194, 6.569, 21.75], [4.946, 1.36, 23.709], [5.572, 0.23, 19.248], [8.444, 6.607, 23.701], [1.304, 1.648, 18.465], [6.625, 4.979, 19.898], [10.194, 3.844, 21.942], [4.942, 7.979, 22.232], [1.444, 2.73, 22.23], [10.194, 5.316, 23.33], [1.321, 4.158, 14.924], [7.111, 1.679, 19.345], [6.658, 8.455, 17.864], [4.942, 2.729, 22.234], [6.691, 1.321, 21.75], [6.909, 4.275, 14.484], [4.575, 3.886, 13.34], [3.093, 2.463, 14.494], [4.527, 3.722, 17.944], [3.748, 7.611, 12.16], [5.1, 10.231, 16.883], [5.734, 3.76, 11.242], [5.964, 6.078, 12.032], [10.254, 8.07, 15.412], [10.412, 3.588, 17.842], [1.271, 5.458, 19.076], [6.958, 7.292, 13.913], [3.672, 9.639, 13.349], [0.146, 10.388, 12.948], [3.386, 8.065, 18.12], [1.972, 3.55, 12.454], [8.336, 6.905, 15.813]]}, "structure_after_r2SCAN": {"cell_angstrom": [10.5, 10.5, 29.0], "elements": "O Si O Si O O O Si O O Si Si O O Si Si O Si O Si O O O O O O Si O O Si Si O Si O O O O O O O O O Si O Si Si Si Si O O O O O O O O Si Si O O O O Si Si O O Si O O O O Si O O Hf O Hf O O O O O O O Hf Hf O Hf O O O O O O O O O O O Hf O Hf O O O Hf Hf O Hf O Hf O O O O Hf O O O O O Hf Hf Hf O Hf O Hf O O O O O Hf Hf O Hf Hf Hf O Hf O Hf O O O La Ca O La Ca O Ca O O Ca Ca Ca O O O", "tags": "10011010111001110001011000111001110010000001100101111000100010110011111012112111111111122212211122222221211122212221212122211111222121122221112211111111111111111", "positions_angstrom": [[7.156, 10.364, 15.214], [8.084, 5.656, 6.663], [2.458, 1.23, 7.86], [2.111, 7.391, 12.278], [2.287, 2.898, 10.002], [4.621, 7.228, 5.568], [1.174, 0.738, 10.47], [8.967, 0.831, 7.248], [1.562, 7.076, 10.813], [4.199, 6.083, 9.989], [1.56, 2.178, 11.342], [7.81, 8.662, 6.865], [7.625, 8.585, 8.498], [5.536, 8.179, 10.366], [1.194, 4.692, 13.269], [6.538, 9.148, 9.592], [8.011, 5.58, 8.292], [2.859, 3.557, 5.83], [8.404, 7.239, 6.336], [4.926, 6.96, 11.18], [5.014, 1.647, 7.306], [6.75, 1.682, 13.303], [9.912, 9.506, 10.911], [6.356, 9.006, 6.233], [0.539, 3.223, 8.028], [4.599, 8.04, 8.032], [6.209, 0.287, 13.942], [10.386, 2.492, 11.563], [10.188, 4.891, 12.717], [5.016, 5.669, 5.982], [3.93, 6.607, 8.458], [7.483, 9.612, 10.818], [1.215, 7.392, 9.265], [2.204, 1.192, 12.583], [9.648, 1.973, 6.299], [4.716, 5.544, 7.56], [1.966, 6.106, 13.244], [10.43, 6.488, 9.016], [6.643, 5.344, 5.898], [5.637, 10.237, 8.822], [2.336, 6.854, 8.216], [2.965, 3.714, 7.442], [6.07, 1.26, 8.453], [5.89, 9.473, 13.112], [5.24, 4.544, 14.53], [10.417, 3.417, 6.509], [4.815, 8.59, 6.502], [7.62, 2.986, 13.779], [9.85, 0.458, 8.542], [8.498, 7.131, 10.592], [4.857, 6.096, 14.912], [1.533, 8.673, 13.03], [9.188, 4.578, 10.287], [3.967, 4.629, 5.235], [7.546, 1.38, 7.806], [0.984, 8.976, 9.107], [8.631, 8.584, 11.357], [3.644, 0.997, 6.717], [3.87, 9.921, 6.287], [9.304, 4.615, 6.278], [4.732, 0.759, 14.556], [1.226, 3.705, 5.527], [8.993, 5.995, 9.533], [9.498, 3.846, 11.668], [8.76, 9.914, 6.46], [3.258, 1.998, 5.471], [0.217, 10.252, 9.683], [8.768, 8.381, 12.933], [5.935, 2.232, 9.712], [8.05, 3.482, 12.282], [8.777, 2.47, 14.771], [2.073, 2.758, 8.394], [2.308, 2.897, 16.987], [3.127, 8.977, 21.685], [8.759, 0.903, 16.0], [9.978, 0.66, 17.702], [1.375, 7.862, 21.97], [3.227, 5.494, 17.349], [1.145, 10.367, 19.485], [1.72, 7.954, 19.862], [8.63, 5.526, 19.095], [6.503, 5.386, 17.796], [8.315, 7.991, 19.866], [4.724, 3.543, 15.683], [3.0, 9.536, 19.371], [3.056, 6.433, 19.234], [7.094, 1.494, 17.248], [10.126, -0.051, 23.073], [8.374, 4.047, 23.499], [4.873, 4.046, 23.506], [3.748, 8.818, 15.238], [8.377, 1.241, 23.448], [1.377, 9.301, 23.497], [4.669, 5.35, 19.678], [5.57, 2.957, 19.578], [10.035, 10.336, 14.992], [10.125, 8.977, 21.684], [8.374, 9.299, 23.499], [4.875, 6.49, 23.449], [3.127, 5.197, 23.075], [10.122, 1.2, 21.488], [3.127, -0.054, 23.076], [1.372, 6.491, 23.442], [4.703, 8.105, 19.94], [1.371, 1.242, 23.446], [9.83, 9.441, 19.109], [10.121, 4.282, 19.484], [2.99, 0.458, 17.906], [6.625, -0.053, 23.075], [3.128, 3.727, 21.684], [8.374, 2.611, 21.973], [8.3, 3.002, 19.852], [6.621, 3.728, 21.686], [3.127, 1.2, 21.493], [4.876, 9.298, 23.502], [3.302, 7.08, 15.971], [6.62, 6.451, 21.493], [1.374, 6.629, 15.944], [6.623, 8.978, 21.683], [9.612, 8.275, 17.57], [10.125, 6.449, 21.489], [8.374, 7.862, 21.973], [6.624, 5.196, 23.077], [1.34, 4.696, 16.837], [1.147, 2.717, 19.836], [7.972, 6.852, 17.497], [8.084, -0.1, 19.482], [6.541, 8.946, 19.485], [1.378, 4.049, 23.499], [3.126, 6.45, 21.492], [4.879, 1.241, 23.451], [5.403, 0.065, 19.094], [8.376, 6.488, 23.443], [1.23, 1.59, 18.225], [6.596, 4.843, 19.666], [10.126, 3.725, 21.684], [4.875, 7.86, 21.974], [1.377, 2.611, 21.972], [10.126, 5.197, 23.072], [1.262, 4.16, 14.806], [6.956, 1.55, 19.16], [6.568, 8.343, 17.609], [4.874, 2.61, 21.976], [6.624, 1.202, 21.491], [6.859, 4.292, 14.375], [4.538, 3.908, 13.209], [3.06, 2.495, 14.415], [4.422, 3.692, 17.786], [3.732, 7.634, 12.111], [5.011, 10.151, 16.666], [5.683, 3.816, 11.144], [5.956, 6.1, 12.01], [10.137, 8.042, 15.137], [10.338, 3.555, 17.641], [1.251, 5.383, 18.927], [6.865, 7.333, 13.818], [3.623, 9.739, 13.124], [0.145, 10.465, 12.851], [3.351, 8.09, 17.84], [1.953, 3.593, 12.368], [8.277, 6.816, 15.621]]}, "run_times": ["melt and quench of 2 cells with the learned potential PET-MAD, 64 runs (161 atoms): 1,942 to 5,912 s each on 4 vCPUs (AMD EPYC, Intel Xeon).", "r²SCAN relaxation, 128 runs (161 atoms): 113 to 760 s each on 16 vCPUs (AMD EPYC, Intel Xeon).", "HSE06 single point, 4 runs (161 atoms): 579 to 783 s each on 16 vCPUs (AMD EPYC, Intel Xeon)."]}